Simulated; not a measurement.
{"formula": "K2Mg(CO3)2", "space_group": "R-3m", "property": "Bader charges", "method": {"name": "r²SCAN, with Bader's analysis of the density", "program": "our DFT code", "known_error": "In our tests on over 100 crystals, our DFT code's and VASP's mean charges of an element differed by 0.01 e in the median, and by about 0.3 e at most, in perchlorates, where our DFT code's match a calculation with all the electrons."}, "notes": ["A Bader charge is not an oxidation state: in a salt it's usually smaller, and in an alloy it also counts how the atoms share the space.", "Our own script averages the atoms' charges, and gives any maximum of the density on a bond between two like atoms of a non-metal or metalloid to those atoms.", "The remaining notes are on the crystal's structure and ground state.", "The gap in r²SCAN is typically 20 to 30% too narrow, by our tests."], "values": {"mean_charges_e": {"K": 0.86, "Mg": 1.8, "C": 2.36, "O": -1.37}, "mean_basin_volumes_Å3": {"K": 17.0, "Mg": 4.7, "C": 3.2, "O": 14.4}}, "structure": {"cell": {"a": 5.154, "c": 17.183}, "sites": [["K", "6c", 0, 0, 0.2103], ["Mg", "3a", 0, 0, 0], ["C", "6c", 0, 0, 0.404], ["O", "18h", 0.1443, 0.8557, 0.5947]], "relaxed_in": "r²SCAN", "starting_structure": "a calculated one from the Materials Project"}, "ground_state": {"method": "r²SCAN", "program": "our DFT code", "energy_above_hull_meV_per_atom": 0, "magnetic_order": "none"}, "notes_on_the_results": {"notes": ["The remaining notes are on the crystal's structure and ground state.", "The crystal's relaxation began in space group C2/m with 11 atoms in the primitive cell, and ended within 0.03 Å of the higher symmetry of space group R-3m."]}, "run_times": {"this_property": ["Our DFT code, r²SCAN single point with Bader charges (11 atoms, 294 k-points): 16 s on 4 vCPUs (AMD EPYC)."]}}